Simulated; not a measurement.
{"formula": "CaZnOS", "space_group": "Cmc2_1", "property": "band gap under pressure", "method": {"name": "r²SCAN, from cells of slightly less and more volume with the shape and atoms relaxed, at 0 K", "program": "dft", "known_error": "In our tests of r²SCAN on nine mostly stiff crystals without moments, the gap's dE/d ln V was on average 1.0 eV from the measured one and its dE/dP 7 meV per GPa, though a soft crystal's error per GPa can be many times that."}, "notes": ["The remaining notes are on the crystal's structure and ground state.", "The gap in r²SCAN is typically 20 to 30% too narrow, by our tests."], "structure": {"cell": {"a": 3.75, "b": 13.137, "c": 5.711}, "sites": [["Ca", "4a", 0, 0.1581, 0], ["Zn", "4a", 0, 0.4357, 0.0911], ["O", "4a", 0, 0.4348, 0.4376], ["S", "4a", 0, 0.1671, 0.495]], "relaxed_in": "r²SCAN", "starting_structure": "a calculated one from the Open Quantum Materials Database"}, "values": {"gap_slope_with_pressure_meV_per_GPa": 55.5, "gap_slope_with_log_volume_eV": -4.3, "least_direct_gap_slope_with_log_volume_eV": -4.3, "hydrostatic_bulk_modulus_GPa": 77.5}, "ground_state": {"method": "r²SCAN", "program": "dft", "energy_above_hull_meV_per_atom": 24, "band_gap_eV": 3.25, "magnetic_order": "none"}, "notes_on_the_results": {"notes": ["With 2% less and more volume (steps of 0.02 in ln V), and the shape and atoms relaxed, the pressure changes by +1.62 and −1.48 GPa, which is a bulk modulus of 77.5 GPa. Each 1% of volume changes a by 0.30%, b by 0.34% and c by 0.36%.", "The r²SCAN gap changes by +86 meV when squeezed and by −86 meV when stretched, so dE/d ln V is −4.30 eV and dE/dP is 55.5 meV per GPa.", "The gap stays direct, so the least direct gap has nearly the same slope.", "The remaining notes are on the crystal's structure and ground state.", "Another structure of this formula, one from the Materials Project in space group P6_3mc, lies 19 meV per atom below the crystal."]}, "run_times": {"this_property": ["r²SCAN relaxation in a fixed cell, 6 runs (8 atoms, 320 k-points): from 14 s (1 step) to 42 s (5 steps) on 16 vCPUs (Intel Xeon), summing to 2.5 min.", "r²SCAN single point with band energies, 3 runs (8 atoms, 72 k-points, bands at 49 k-points): 17 to 18 s each on 4 vCPUs (Intel Xeon), summing to 52 s.", "Together these used 44 vCPU-minutes."]}}